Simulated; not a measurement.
{"formula": "Hf2Co3Zn2", "space_group": "C2/m", "property": "magnetocrystalline anisotropy and orbital moments", "method": {"name": "r²SCAN with spin–orbit coupling, in the projected form, by second variation, summed by tetrahedra, without the spins' canting", "program": "dft", "known_error": "On 20 ferromagnetic metals in our tests, given their measured structures and orders, it had the measured easy direction for 16 and the anisotropy constant within a factor of two for 10, but another order can reverse its sign. r²SCAN has no unique form for spins that can tilt. On 60 random magnets with small cells, in the DFT code but with smearing, older PAW data and coarser k-meshes, the spin–orbit part in its multicollinear form, which we trust less, differed from the projected form's by a median of 21%, and had the other sign for 6."}, "notes": ["These values belong to the calculated collinear order, which may well not be the real one, and another order would have others.", "The anisotropy field is 2K/M, the magnetic hardness is √(K/μ₀M²), and the bound on the energy product is for a coercivity as large as that field.", "With so heavy an element, second variation can be a third off a self-consistent result.", "The anisotropy is for 0 K, and includes the dipolar energy. We haven't tested the orbital moments against measurements.", "An element's sites are numbered as they come in the structure.", "The remaining notes are on the crystal's structure and ground state.", "r²SCAN puts the magnetic metals Cr, Fe and Co too low in energy beside many of their compounds, so one that has been made can seem unstable, most of all where that element is among its competing phases.", "r²SCAN can give a metal moments that are too large, or that the real one lacks, and can choose the wrong order."], "structure": {"cell": {"a": 7.494, "b": 4.353, "c": 6.798, "beta": 114.37}, "sites": [["Hf", "4i", 0.2759, 0, 0.8455], ["Co", "2a", 0, 0, 0], ["Co", "4i", 0.4446, 0, 0.3015], ["Zn", "4i", 0.1467, 0, 0.401]], "relaxed_in": "r²SCAN", "starting_structure": "a calculated one from the Alexandria database"}, "values": {"anisotropy_constant_MJ_per_m3": 0.99, "anisotropy_energy_meV_per_magnetic_atom": 0.21, "easy_axis": "[0.73 0 1]", "hard_axis": "b", "direction_is_clear_of_the_k_point_error": true, "anisotropy_field_T": 6.9, "magnetic_hardness_parameter": 3.08, "bound_on_the_energy_product_kJ_per_m3": 26, "spin_magnetisation_T": 0.36, "orbital_moments_μB": {"spins along [0.73 0 1]": {"Hf": -0.009, "Co1": 0.066, "Co2": 0.057}, "spins along [1 0 −0.64]": {"Hf": -0.012, "Co1": 0.054, "Co2": 0.062}}}, "ground_state": {"method": "r²SCAN", "program": "dft", "energy_above_hull_meV_per_atom": 28, "magnetic_order": "ferromagnetic"}, "notes_on_the_results": {"notes": ["Spin–orbit coupling is added to the collinear state by second variation. In r²SCAN the spin moments within atomic spheres are Hf −0.18, Co1 1.36, Co2 1.41 μB.", "The easiest direction is [0.73 0 1]. Spins along [1 0 −0.64] cost 0.209 meV per magnetic atom more, and along b, the hardest, 0.245. The barrier between the first two is K = 0.99 MJ/m³, to within about 0.01 from the k-points and how they are summed.", "In meV per magnetic atom, the energy along [1 0 −0.64] less that along [0.73 0 1] is made of +0.202 from spin–orbit coupling in second variation with smearing, +0.003 from removing the smearing and +0.004 from the dipolar fields between the atoms (without a sample's shape). Half the change in each element's spin–orbit energy is Hf +0.180, Co +0.013, Zn +0.000. That splits what two elements cause together equally between them, and would add up to the first part if second order were exact.", "Orbital moments are means over a site's atoms, projected on orthogonalised (Löwdin) atomic orbitals, in second variation, and positive where parallel to the atom's spin.", "The dipolar part is summed over the spin density of the run without spin–orbit coupling. It leaves out each atom's field on itself, taking an atom to be all the points that lie nearest to it.", "In its projected form, r²SCAN sees the spin density only along the direction that is being tested, so a tilt of the spins away from that direction has no exchange field. Symmetry lets the spins cant when they lie along some of these directions. The projected form leaves out the energy of that canting, which can exceed the whole anisotropy, and reverse its sign.", "The finest k-mesh has 10,935 points. The directions' energies are summed on it by tetrahedra, which have no smearing but converge more slowly with the k-mesh. The density, the spin and orbital moments and the elements' shares have a Gaussian smearing of 0.1 eV. The PAW data and the cutoff, of 561 eV, are the defaults of the DFT code."]}, "run_times": {"this_property": ["r²SCAN single point (7 atoms, 405 k-points, spin-polarised): 46 s on 4 vCPUs (Intel Xeon).", "NumPy and SciPy, dipolar sum over the spin density: 4 s on 4 vCPUs (Intel Xeon).", "r²SCAN single point with force-theorem magnetic anisotropy, continued from the converged state, 2 runs (7 atoms, 405 k-points, spin-polarised): 8.4 min (3,240-point k-mesh for the non-self-consistent bands) and 22 min (10,935-point k-mesh for the non-self-consistent bands) on 4 vCPUs (Intel Xeon).", "Together these used 2.1 vCPU-hours."]}}